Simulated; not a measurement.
{"formula": "Hf6GaBi2", "space_group": "P-62m", "property": "phonon-limited electrical resistivity", "method": {"name": "Harmonic phonons and their coupling to the electrons by linear response in PBEsol, with spin–orbit coupling, and then the Boltzmann equation, whose result our own script scales to the converged plasma energy", "program": "dft", "known_error": "In our tests on 16 heavy metals it gave 0.6 to 1.3 times the measured resistivities, and typically 0.85 times."}, "notes": ["The mesh of phonons stands for a supercell 12 Å wide. The electrons' smearing of 0.4 eV, with which the phonons were calculated, can hide a weak charge-density wave. For the sums over the Fermi surface, the phonons and their coupling were interpolated onto a much denser mesh.", "The resistivity that is given without an axis is the inverse of the conductivity's mean over directions, the mean free path is a mean too, and the plasma energy a root mean square.", "In our tests on 19 superconductors, which were without spin–orbit coupling, λ in PBEsol missed the value inferred from experiment by a factor of 1.4 on average.", "It's in PBEsol since we don't run r²SCAN's linear response with spin–orbit coupling."], "caution": "Some of these results are doubtful; see the notes after them.", "structure": {"cell": {"a": 7.591, "c": 3.959}, "sites": [["Hf", "3f", 0.3902, 0, 0], ["Hf", "3g", 0.7631, 0, 0.5], ["Ga", "1a", 0, 0, 0], ["Bi", "2d", "1/3", "2/3", 0.5]], "relaxed_in": "r²SCAN", "starting_structure": "a calculated one from the Open Quantum Materials Database"}, "values": {"resistivity_300K_microohm_cm": 53, "resistivity_by_axis_300K_microohm_cm": {"a": 140, "c": 24}, "resistivity_rise_300K_percent_per_K": 0.35, "resistivity_77K_microohm_cm": 10, "resistivity_of_8nm_wire_along_best_of_three_axes_300K_microohm_cm": 35, "current_weighted_mean_free_path_300K_nm": 8.3, "drude_lifetime_300K_fs": 25, "electronic_thermal_conductivity_by_wiedemann_franz_300K_W_per_m_K": 14, "plasma_energy_eV": 1.9, "plasma_energy_by_axis_eV": {"a": 1.2, "c": 2.9}, "root_mean_square_fermi_speed_1e6_m_per_s": 0.32, "states_of_both_spins_at_fermi_level_per_eV_per_atom": 0.31, "electron_phonon_coupling_lambda": 0.16, "transport_electron_phonon_coupling": 0.17, "phonon_energy_below_which_half_of_the_transport_coupling_lies_meV": 13, "phonon_energy_below_which_half_of_the_resistivity_at_77K_lies_meV": 11}, "ground_state": {"method": "r²SCAN", "program": "dft", "energy_above_hull_meV_per_atom": 0, "magnetic_order": "none"}, "notes_on_the_results": {"notes": ["The values aren't for the structure given, but for the one to which it relaxes again in PBEsol without spin–orbit coupling, where its volume is 2.4% smaller.", "In μΩ cm, the resistivity is 1207 times the transport coupling, λ_tr, over the square of the plasma energy in eV, times 0.98 for how fully 300 K excites the phonons, and times 1.00 for the rest: the current favours the states that scatter least, and the bands change within kT of the Fermi level. The rise with temperature and the value at 77 K are by Ziman's formula, which at 77 K lay 10 to 80% above the full Boltzmann equation in our tests.", "The wire is a square one along c, the best of three directions at right angles, whose walls scatter every electron diffusely. Wires in other directions may differ: in our two tests on cubic metals, they gave up to 7% more in NiAl, and about twice as much in ReO₃.", "The mean free path isn't scaled to the converged plasma energy, and its convergence with the mesh for the Fermi surface wasn't checked. With an eighth of the points on the mesh for the Fermi surface, the resistivity comes out within 1%, and the wire's differs by 1%. The full mesh's density of states is within 3% of the converged one. The phonons' own mesh wasn't refined. At q = (0, 0, 0.5) and q = (0.5, 0, 0.5) in the reciprocal axes of the cell that is given, where a distortion would double the primitive cell, the phonons are merely interpolated, so an instability there could be missed."]}, "run_times": {"this_property": ["PBEsol single point, 2 runs (9 atoms): 9 s (54 k-points) and 32 s (637 k-points) on 4 vCPUs (Intel Xeon).", "PBEsol relaxation (9 atoms, 250 k-points, 8 steps): 33 s on 4 vCPUs (Intel Xeon).", "PBEsol+SOC DFPT electron–phonon coupling with its ground state, Boltzmann resistivity and Eliashberg equations (9 atoms, 324 k-points, 12-point q-mesh, 6,144-point fine k- and q-mesh): 40 min on 60 vCPUs (Intel Xeon).", "Together these used 40 vCPU-hours."]}}